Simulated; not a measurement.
{"formula": "CsTa3O6(SeO3)2", "space_group": "P-3m1", "property": "relaxed structure and ground state", "method": {"name": "r²SCAN", "program": "dft", "spin_orbit_shift_from": {"band gap": "r²SCAN+SOC", "formation energy": "r²SCAN+SOC"}, "in_general": "The crystal is relaxed with density functional theory in a plane-wave PAW code, using r²SCAN, a meta-GGA functional, with spin. DFT starts from a learned potential's guess (PET-MAD or PET-OMat) where that lies near the starting structure, and from the starting structure too where the guess goes far. A few collinear magnetic orders are tried wherever a moment survives, and the relaxation keeps the starting symmetry unless such an order lowers it. All this is at 0 K, for perfectly ordered crystals, without zero-point energy, spin–orbit coupling, a Hubbard U or long-range dispersion forces."}, "values": {"volume_Å3_per_atom": 15.8, "density_g_per_cm3": 5.99, "formation_energy_eV_per_atom": -2.321, "cohesive_energy_eV_per_atom": 5.86, "band_gap_eV": 3.16, "least_direct_gap_eV": 3.16, "formation_energy_with_spin_orbit_eV_per_atom": -2.317, "band_gap_with_spin_orbit_eV": 3.08, "magnetic_order": "none"}, "structure": {"cell": {"a": 5.549, "c": 10.662}, "sites": [["Cs", "1a", 0, 0, 0], ["Ta", "1b", 0, 0, 0.5], ["Ta", "2d", "1/3", "2/3", 0.3016], ["Se", "2d", "1/3", "2/3", 0.7501], ["O", "6i", 0.1658, 0.8342, 0.3918], ["O", "6i", 0.4925, 0.5075, 0.8233]], "relaxed_in": "r²SCAN", "starting_structure": "a measured one from the Crystallography Open Database", "before_relaxation": {"space_group": "P-3m1", "cell": {"a": 5.515, "c": 10.571}, "sites": [["Cs", "1a", 0, 0, 0], ["Ta", "1b", 0, 0, 0.5], ["Ta", "2d", "1/3", "2/3", 0.3004], ["Se", "2d", "1/3", "2/3", 0.7527], ["O", "6i", 0.166, 0.834, 0.3913], ["O", "6i", 0.4934, 0.5066, 0.8253]]}}, "measured": ["Measured at an unlisted temperature: a = 5.515 Å and c = 10.571 Å (Cao et al., Inorganic Chemistry, 2015; COD 4343180). The relaxed volume is 2.1% larger. In the measured cell, the relaxed fractional coordinates put every atom within 0.03 Å of its measured place."], "notes_on_the_results": {"notes": ["Relaxed CsTa₃O₆(SeO₃)₂: space group P-3m1, 18 atoms in the primitive cell, 15.80 Å³ per atom, 5.99 g/cm³", "Neighbours: Cs has 12 O at 3.35 Å. Ta1 has 6 O at 1.97 Å [TaO₆ octahedron]. Ta2 has 6 O (3 at 1.88 and 3 at 2.14 Å) [TaO₆ octahedron, uneven bonds, angles 85 to 96°]. Se has 3 O at 1.72 Å [SeO₃ trigonal pyramid]. O1 has 2 Ta at 1.88 and 1.97 Å (175° apart). O2 has 1 Se at 1.72 Å, 1 Ta at 2.14 Å (Se–O–Ta 114°) and 2 Cs at 3.35 Å. The shortest Ta–Ta distance is 3.84 Å.", "Formation energy: −2.321 eV per atom, from bcc Cs (space group Im-3m), bcc Ta (space group Im-3m), trigonal Se (space group P3_121) and O₂ molecules.", "Magnetism: no moments survive from a start with parallel spins.", "Band gap (r²SCAN): 3.16 eV, direct, at Γ.", "Band gap in r²SCAN, with spin–orbit coupling: 3.08 eV, against 3.16 eV without it. With it the gap is direct, or nearly so.", "In r²SCAN the coupling raises the formation energy by 0.004 eV per atom, to −2.317."]}, "run_times": {"this_calculation": ["r²SCAN single point, 3 runs (18 atoms): from 6 s (36 k-points) to 17 s (196 k-points) on 4 vCPUs (Intel Xeon), summing to 38 s.", "r²SCAN relaxation (18 atoms, 48 k-points, 6 steps): 15 s on 4 vCPUs (Intel Xeon).", "r²SCAN single point with band energies (18 atoms, 48 k-points, bands at 51 k-points): 6 s on 16 vCPUs (Intel Xeon).", "r²SCAN single point with band energies (18 atoms, 48 k-points, bands at 3 k-points): 8 s on 4 vCPUs (Intel Xeon).", "r²SCAN+SOC single point with band energies (18 atoms, 36 k-points, bands at 7 k-points): 15 s on 16 vCPUs (AMD EPYC).", "Together these used 9.7 vCPU-minutes."]}}